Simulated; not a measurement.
{"formula": "Zr2Ni2Rh", "space_group": "P4/mbm", "property": "electric field gradients and quadrupole couplings", "method": {"name": "r²SCAN", "program": "our DFT code", "known_error": "In our tests on 74 crystals, 83 quadrupole couplings of various elements lay typically 10% from the measured ones, and within 25% four times in five, though small ones can be far off."}, "notes": ["The gradients are for atoms at rest. Vzz is the tensor's principal value of largest size. A coupling is the size of eQVzz/h, for the isotope's tabulated quadrupole moment Q (Stone, IAEA, INDC(NDS)-0833, 2021).", "The gradient at Ni is less sure than the known error says. In our repeats of gradients over 0.3 × 10²¹ V/m² that passed our other checks, our DFT code's and VASP's sizes differed by over a quarter at 17 of 48 sites of Ni and 12 of 44 of Ir, against 4% of all others."], "caution": "Some of these results are doubtful; see the notes after them.", "structure": {"cell": {"a": 6.895, "c": 3.273}, "sites": [["Zr", "4g", 0.1797, 0.6797, 0], ["Ni", "4h", 0.3778, 0.8778, 0.5], ["Rh", "2b", 0, 0, 0.5]], "relaxed_in": "r²SCAN", "starting_structure": "a calculated one from the Alexandria database"}, "values": {"sites": {"Zr": {"Vzz_1e21_V_per_m2": -0.26, "asymmetry": 0.17, "isotope": "91Zr", "quadrupole_coupling_size_MHz": 1.12, "highest_NQR_line_MHz": 0.334}, "Ni": {"Vzz_1e21_V_per_m2": 8.05, "asymmetry": 0.36, "Vzz_axis": "along c", "isotope": "61Ni", "quadrupole_coupling_size_MHz": 31.6, "highest_NQR_line_MHz": 16.1}, "Rh": {"Vzz_1e21_V_per_m2": 7.71, "asymmetry": 0.0}}}, "ground_state": {"method": "r²SCAN", "program": "our DFT code", "energy_above_hull_meV_per_atom": 67, "magnetic_order": "none"}, "notes_on_the_results": {"notes": ["By Löwdin's projections, Ni's d orbitals hold 8.83 electrons, and dxy + dx²−y² − (dxz + dyz)/2 − dz² is +0.03, with z along the axis of Vzz. These counts move charge from anions to cations, so they compare only between sites with like neighbours, and to about 0.03 electron. A positive imbalance makes Vzz more positive, but uneven p orbitals, which aren't counted, often outweigh it.", "At Zr and Rh, a coarser mesh of k-points may change the gradient by up to a quarter, or by 0.04 × 10²¹ V/m² where it is small."]}, "run_times": {"this_property": ["Our DFT code, r²SCAN single point with electric field gradients (10 atoms, 2,448 k-points): 16 s on 16 vCPUs (AMD EPYC).", "Our DFT code, r²SCAN single point with electric field gradients (10 atoms, 1,176 k-points): 50 s on 4 vCPUs (Intel Xeon).", "Our DFT code, r²SCAN single point (10 atoms, 550 k-points): 34 s on 4 vCPUs (Intel Xeon).", "Together these used 9.9 vCPU-minutes."]}}